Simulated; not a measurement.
{"formula": "MgO", "space_group": "Fm-3m", "property": "point defect", "of": {"defect": "In on Mg's site"}, "method": {"name": "HSE06 supercell at one k-point, with the atoms relaxed from where r²SCAN left them after a search in PBEsol, and corrected for its size, with r²SCAN's changes of energy in a larger supercell of 160 atoms", "program": "VASP 6.6.1, with our DFT code for the band gap and the permittivities, and pydefect 0.10.1 for the correction", "known_error": "Twenty donors' levels were 0.13 eV from measured ones on average, but the eight deeper than 0.1 eV were 0.3 off and the worst 1.2; those tests had no larger supercell and no relaxation in the hybrid. This method failed a later check on impurities of many sorts, though it would have passed without the cases in Ge. It missed 11 of 52 measured levels, and we allowed at most a fifth. With each missed one put at a band edge, it was off by 17% of the gap on average, and a guess of mid-gap by 24%. That leaves out 54 more, which it hadn't settled or hadn't been run for. Of the 33 in hosts other than Ge it missed 2, and was off by 9%, against that guess's 24%."}, "notes": ["Charges from +1 to −1 were calculated, in a supercell of 78 atoms whose images lie 9.9 Å apart. There, at one mean-value k-point, away from Γ, VASP relaxed nine defect structures with PBEsol, and then, with r²SCAN, the best at each charge that the defect held. A relaxation stops, often at its first step in the second functional, once it is predicted to gain under 4 meV more in the first or 8 meV in the second, and that gain is counted. One that runs out of steps may have up to 50 meV left. The size correction (after Kumagai and Oba) uses a static permittivity of 9.8.", "Only the nearest neighbours are listed, so longer bonds may be left out.", "The remaining notes are on the crystal's structure and ground state.", "The gap in r²SCAN is typically 20 to 30% too narrow, by our tests."], "caution": "Some of these results are doubtful; see the notes after them.", "values": {"host_band_gap_eV": 6.54, "stable_charges": [1, 0, -1], "further_charges_may_be_stable": true, "transition_levels": [{"charges": "+1/0", "above_valence_band_eV": 5.85, "below_conduction_band_eV": 0.69}, {"charges": "0/-1", "above_valence_band_eV": 5.86, "below_conduction_band_eV": 0.68}], "capture_of_a_carrier": {"charge_before": 0, "captures": "hole", "zero_phonon_line_eV": 5.85, "relaxation_energy_eV": 1.35, "mean_phonon_energy_meV": 77, "huang_rhys_factor": 17.6, "classical_barrier_to_nonradiative_capture_eV": 3.77, "emission_peak_if_radiative_eV": 4.51, "emission_width_at_300_K_eV": 0.8}}, "structure": {"cell": {"a": 4.204}, "sites": [["Mg", "4a", 0, 0, 0], ["O", "4b", 0.5, 0.5, 0.5]], "relaxed_in": "r²SCAN", "starting_structure": "a measured one from the Crystallography Open Database"}, "ground_state": {"method": "r²SCAN", "program": "our DFT code", "energy_above_hull_meV_per_atom": 0, "magnetic_order": "none"}, "notes_on_the_results": {"notes": ["VASP then relaxed the perfect cell and four of the defect's structures in HSE06, on the same lattice. The perfect cell's atoms hardly moved. The valence-band top is the perfect cell's highest level, moved by r²SCAN's step from its k-point to the true top, and the gap of 6.5 eV is HSE06's by our DFT code.", "With r²SCAN, VASP also relaxed the states that are stable or nearly so in a larger supercell, of 160 atoms whose images lie 12.6 Å apart, and corrected them likewise. That changed their energies by −0.03 eV at +1 and −0.01 eV at 0. HSE06 wasn't run in that cell, and its energies at those charges are given the same changes.", "As the Fermi level rises through the gap, the defect's charge goes from +1 to 0, then −1. (+1/0) lies 5.85 eV above the valence-band top and 0.69 eV below the conduction-band bottom. (0/−1) lies 5.86 eV above the valence-band top and 0.68 eV below the conduction-band bottom.", "Counting from the valence-band top, the study from r²SCAN's energies, in the same gap, has (+1/0) at 4.89 eV. That study's energy at a charge of 0 isn't plain r²SCAN's, whose self-interaction tends to spread a carrier. The trapped electron's energy is taken from its orbital, as calculated in the same structure without that carrier. Not all of that study's levels are settled.", "At a charge of +1, it has 6 O at 2.14 Å, where Mg had 6 O at 2.10 Å. At a charge of 0, with one unpaired electron and 40% of the atoms' spin on one In, it has 6 O at 2.25 Å, where Mg had 6 O at 2.10 Å. At a charge of −1, it has 6 O at 2.35 Å, where Mg had 6 O at 2.10 Å.", "The defect's own relaxation in HSE06 gained 0.00 eV at +1, 0.00 eV at 0 and 0.01 eV at −1. With self-interaction taken out, the study in r²SCAN traps an electron 1.66 eV from the conduction-band bottom, at a charge of 0. Methods can differ by half an eV or more on such a carrier, even on one structure.", "At a charge of 0 the defect can capture a hole from the valence-band top, which frees 5.85 eV. The atoms then move, by 1.2 amu^½ Å in mass-weighted distance, and give 1.35 eV to phonons, so the emission peaks at 4.51 eV. Of that relaxation, 0.50 eV is the correction for the cell's size, mostly for the ions' polarisation beyond it. The motion and its forces are only those within the cell. By the forces that set off that motion, the phonons' mean energy is 77 meV, and so the Huang–Rhys factor is 18. That makes the band 0.76 eV wide at half its height in the cold, and 0.80 eV at 300 K. The two states' parabolas cross 3.8 eV up, which is the classical barrier to capture without light. Any error in HSE06's gap passes into these energies. Stiff modes rule the phonons' mean energy, so the Huang–Rhys factor is a lower bound. In our one test, HSE06 put the emission of C in GaN 0.6 eV too low.", "No starting structure put a second electron into the first one's distortion, so a state with two may lie lower than any here, which would deepen its level or add one.", "The charge 0 is stable by only 0.01 eV, which is within this method's error, so it may not be stable at all. HSE06 often makes so wide a gap too narrow, by a few tenths of an eV or, in the widest, by over 2 eV, so levels may lie further from one edge or both than is given, and one just inside the true gap may be missed.", "The functionals r²SCAN, HSE06 and DD-RSH-CAM agree that this defect can turn positive (a donor level), but not on whether it can also turn negative (an acceptor level): in r²SCAN it is stable at a charge of +1 and 0; in HSE06 at +1, 0 and −1; in DD-RSH-CAM at +1 and −1. A level counts here however deep it is, and needn't dope the crystal. Further charges may be stable in each. No level has a value in two of them. These results aren't independent: each hybrid starts from r²SCAN's structures and spins and tries no other charge, and r²SCAN takes HSE06's band edges.", "Across a series of dopants on Mg's site in this crystal, r²SCAN and HSE06 mostly agree on the trend of the levels that both give as values. Among 6 dopants, 26 pairs of those levels have the same charges and lie at least 5% of the gap apart in some functional, and both put 25 of these pairs in the same order. That leaves out any level that one of them doesn't settle, on which they may agree less. On whether a dopant can turn positive, negative, both or neither anywhere in the gap, they agree for 7 of the 9 whose stable charges both give. DD-RSH-CAM has too few of those levels to be compared.", "The remaining notes are on the crystal's structure and ground state.", "Learned potentials relaxed some other structures of this formula and put them higher, and DFT didn't calculate them, so one may still be lower."]}, "run_times": {"this_property": ["Our DFT code, r²SCAN single point (2 atoms, 8×8×8 k-mesh): 4 s on 4 vCPUs (Intel Xeon).", "Our DFT code, HSE06 single point (2 atoms, 7×7×7 k-mesh): 2 s on 16 vCPUs (Intel Xeon).", "Our DFT code, r²SCAN single point with band energies (2 atoms, 10×10×10 k-mesh, bands at 4 k-points): 6 s on 4 vCPUs (Intel Xeon).", "Our DFT code, r²SCAN DFPT Γ-point phonons, permittivity and Born charges with their ground state (2 atoms, 8×8×8 k-mesh, further k-points of its own for the field's response): 7 s on 4 vCPUs (Intel Xeon).", "pydefect, finite-size charge corrections, 19 runs: 2 to 5 s each on 4 vCPUs (AMD EPYC), summing to 57 s.", "Its runs, timed or not, include those on the perfect crystal, and the semilocal search for the defect's structures."]}}